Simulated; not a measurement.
{"formula": "CoIr2", "space_group": "Cmcm", "property": "Mössbauer parameters", "of": {"nucleus": "193Ir"}, "method": {"name": "r²SCAN", "program": "dft", "known_error": "These runs use the DFT code's usual PAW data, as the ground state did."}, "notes": ["The hyperfine field rests on the calculated magnetic order, leaves out its orbital and dipolar parts, which can be as large, and isn't given as a value. It has hardly been tested at this nucleus, and may be several times off.", "Spin–orbit coupling is left out, which can move the gradients at and beside Ir. In our tests it moved some heavy elements' by next to nothing, and Bi's in Bi₂Se₃ by over half.", "The gradients are those of the magnetic state, whose order, uneven filling of the orbitals or slight distortion can give a site a gradient or an asymmetry that the structure's symmetry forbids.", "The remaining notes are on the crystal's structure and ground state.", "r²SCAN puts the magnetic metals Cr, Fe and Co too low in energy beside many of their compounds, so one that has been made can seem unstable, most of all where that element is among its competing phases.", "r²SCAN can give a metal moments that are too large, or that the real one lacks, and can choose the wrong order."], "values": {"sites": {"Ir1": {"isomer_shift_mm_per_s": 0.54, "quadrupole_splitting_mm_per_s": 1.34, "Vzz_1e21_V_per_m2": 8.43, "asymmetry": 0.42, "Vzz_axis": "along a", "contact_hyperfine_field_T": null}, "Ir2": {"isomer_shift_mm_per_s": 0.49, "quadrupole_splitting_mm_per_s": 0.86, "Vzz_1e21_V_per_m2": 5.39, "asymmetry": 0.43, "Vzz_axis": "along b", "contact_hyperfine_field_T": null}}, "mean_isomer_shift_mm_per_s": 0.52}, "structure": {"cell": {"a": 3.738, "b": 11.285, "c": 3.768}, "sites": [["Co", "4c", 0, 0.0782, 0.25], ["Ir", "4c", 0, 0.417, 0.25], ["Ir", "4c", 0, 0.7531, 0.25]], "relaxed_in": "r²SCAN", "starting_structure": "a calculated one from the Alexandria database"}, "ground_state": {"method": "r²SCAN", "program": "dft", "energy_above_hull_meV_per_atom": 33, "magnetic_order": "antiferromagnetic"}, "notes_on_the_results": {"notes": ["The parameters are for atoms at rest. Velocities are for the γ ray of 73 keV. The splitting has the sign of eQVzz, for the ground level's tabulated quadrupole moment Q of +751 mb (Stone, IAEA, INDC(NDS)-0833, 2021). A site's number counts its element's sites in the structure's order.", "At Ir1 the calculation gives a contact hyperfine field of size 0.2 T.", "At Ir2 the calculation gives a contact hyperfine field of size 4.4 T.", "By Löwdin's projections in the DFT code, Ir1's d orbitals hold 7.93 electrons, and dxy + dx²−y² − (dxz + dyz)/2 − dz² is −0.03, with z along the axis of Vzz; Ir2's d orbitals hold 7.92 electrons, and dxy + dx²−y² − (dxz + dyz)/2 − dz² is −0.03, with z along the axis of Vzz. These counts move charge from anions to cations, so they compare only between sites with like neighbours, and to about 0.03 electron. A positive imbalance makes Vzz more positive, but uneven p orbitals, which aren't counted, often outweigh it.", "The isomer shift is against Ir metal, from the density at the nucleus by a straight line that is fitted to the measured shifts of 7 sites. So few sites make the known error itself unsure, and five of them are complex ions, which we calculated in salts of our own choice."]}, "run_times": {"this_property": ["r²SCAN single point with electric field gradients (12 atoms, 1,152 k-points, spin-polarised): 2.6 min on 16 vCPUs (Intel Xeon).", "r²SCAN single point with electric field gradients on a coarser k-mesh as a check (12 atoms, 560 k-points, spin-polarised): 35 s on 16 vCPUs (Intel Xeon).", "r²SCAN single point (12 atoms, 640 k-points, spin-polarised): 67 s on 16 vCPUs (AMD EPYC).", "Together these used 68 vCPU-minutes."]}}